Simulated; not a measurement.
{"formula": "HfP2S7", "space_group": "Fddd", "property": "electric field gradients and quadrupole couplings", "method": {"name": "r²SCAN+rVV10", "program": "dft", "known_error": "In our tests on 74 crystals, 83 quadrupole couplings of various elements lay typically 10% from the measured ones, and within 25% four times in five, though small ones can be far off."}, "notes": ["The gradients are for atoms at rest. Vzz is the tensor's principal value of largest size. A coupling is the size of eQVzz/h, for the isotope's tabulated quadrupole moment Q (Stone, IAEA, INDC(NDS)-0833, 2021). A site's number counts its element's sites in the structure's order.", "Spin–orbit coupling is left out, which can move the gradients at and beside Hf. In our tests it moved some heavy elements' by next to nothing, and Bi's in Bi₂Se₃ by over half.", "The remaining notes are on the crystal's structure and ground state.", "The gap in r²SCAN+rVV10 is typically 20 to 30% too narrow, by our tests."], "caution": "Some of these results are doubtful; see the notes after them.", "values": {"sites": {"Hf": {"Vzz_1e21_V_per_m2": 15.5, "asymmetry": 0.84, "isotope": "177Hf", "quadrupole_coupling_size_MHz": 1265, "highest_NQR_line_MHz": 251}, "P": {"Vzz_1e21_V_per_m2": -3.03, "asymmetry": 0.85}, "S1": {"Vzz_1e21_V_per_m2": -18.8, "asymmetry": 0.74, "Vzz_axis": "along a", "isotope": "33S", "quadrupole_coupling_size_MHz": 31.6, "highest_NQR_line_MHz": 17.2}, "S2": {"Vzz_1e21_V_per_m2": 16.3, "asymmetry": 0.49, "Vzz_axis": "towards a neighbouring P", "isotope": "33S", "quadrupole_coupling_size_MHz": 27.4, "highest_NQR_line_MHz": 14.2}, "S3": {"Vzz_1e21_V_per_m2": 14.5, "asymmetry": 0.36, "Vzz_axis": "at 12° to its shortest bond (to P)", "isotope": "33S", "quadrupole_coupling_size_MHz": 24.3, "highest_NQR_line_MHz": 12.4}, "S4": {"Vzz_1e21_V_per_m2": 17.8, "asymmetry": 0.39, "Vzz_axis": "towards a neighbouring P", "isotope": "33S", "quadrupole_coupling_size_MHz": 29.9, "highest_NQR_line_MHz": 15.3}}}, "structure": {"origin_choice": 2, "cell": {"a": 8.591, "b": 14.852, "c": 29.758}, "sites": [["Hf", "16g", 0.125, 0.125, 0.0148], ["P", "32h", 0.1289, 0.3167, 0.1821], ["S", "16f", 0.125, 0.401, 0.125], ["S", "32h", 0.0301, 0.2852, 0.4244], ["S", "32h", 0.0763, 0.0037, 0.9481], ["S", "32h", 0.0892, 0.344, 0.7321]], "relaxed_in": "r²SCAN+rVV10", "starting_structure": "a guess, made by putting other elements into another crystal's structure, and relaxing or resizing it with learned potentials"}, "ground_state": {"method": "r²SCAN+rVV10", "program": "dft", "energy_above_hull_meV_per_atom": 0, "magnetic_order": "none"}, "notes_on_the_results": {"notes": ["By Löwdin's projections, S1's p orbital along the axis of Vzz holds 1.80 electrons, and the two across it 1.27 each on average; S2's p orbital along the axis of Vzz holds 1.17 electrons, and the two across it 1.66 each on average; S4's p orbital along the axis of Vzz holds 1.15 electrons, and the two across it 1.67 each on average. These counts move charge from anions to cations, so they compare only between sites with like neighbours, and to about 0.03 electron. In our tests such counts followed large changes of a gradient, but not always those of about 10%.", "Where the asymmetry is near 1, Vzz's sign and axis say little."]}, "run_times": {"this_property": ["r²SCAN+rVV10 single point with electric field gradients (40 atoms, 48 k-points): 32 s on 16 vCPUs (AMD EPYC).", "r²SCAN+rVV10 single point (40 atoms, 48 k-points): 46 s on 16 vCPUs (AMD EPYC).", "Together these used 21 vCPU-minutes."]}}